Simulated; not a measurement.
{"series": "Core levels of the products of the adsorption of light diatomic gases on bare NiSi(010), in the setting Pnma, whose b is the shortest axis", "what_changes": "the molecule", "about": "These values are gathered from the members' own records, and the series may have further members that aren't given here. A pair of members is compared in the methods that have both. The methods disagree on it if two put it in opposite orders, each by more than any stated margin, and it's otherwise too close to tell if one is within that margin. Signs are counted likewise. A percentage is null where the mean size is within the margin. Agreement between methods doesn't show that they're right.", "quantities": [{"quantity": "O 1s binding energy from the Fermi level, in eV", "methods_and_checks": ["Plane-wave PAW DFT in VASP 6.6.1, as the difference of total energies with and without a core hole, corrected on a surface for the hole's periodic images. Each functional takes the same structure, which r²SCAN+rVV10 in our DFT code relaxed, mostly from a learned potential's proposal. Each element's binding energies are tied to one measured line, so the functionals' agreement on their size shows little, and it's their changes between members that test them. The runs have a frozen core, and on our test molecules r²SCAN's 2p shifts of Al, Si, P and S were on average 6 to 7% larger than all-electron PySCF's, by up to 0.6 eV, and some metals' were off by as large a share or more. A small shift whose initial- and final-state parts nearly cancel can be off by a larger one. A member with unlike atoms of an element gives the sort that its note names. Unless the quantity names an element, that atom can be of another element from one member to the next, as the one that binds comes first. Outside metals each face has its own zero, its vacuum level, so a change of binding energy between faces includes that of their potentials, and spectra wouldn't show it as it stands. Members can differ in their site and coverage, and their own records have the known errors."], "members": [{"member": "NO", "note": "1s of O, bonded to 2 Si of the surface; its sort is unchecked against measurements", "r²SCAN": 530.42, "RPBE": 530.4, "PBEsol": 530.56}, {"member": "O2", "note": "1s of O, bonded to 2 Si of the surface; its sort is unchecked against measurements", "r²SCAN": 530.4, "RPBE": 530.39, "PBEsol": 530.55}], "agreement": {"margin": 0.1, "all methods": {"on_each_member's_sign": {"agree": 2, "disagree": 0}, "on_each_pair's_order": {"agree": 0, "disagree": 0, "too_close_to_tell": 1}}, "RPBE against r²SCAN": {"on_each_member's_sign": {"agree": 2, "disagree": 0}, "on_each_pair's_order": {"agree": 0, "disagree": 0, "too_close_to_tell": 1}, "mean_difference": -0.015, "mean_absolute_difference_as_percent_of_the_mean_size": 0.0, "mean_absolute_difference_in_changes_between_members_as_percent_of_their_mean_size": null}, "PBEsol against r²SCAN": {"on_each_member's_sign": {"agree": 2, "disagree": 0}, "on_each_pair's_order": {"agree": 0, "disagree": 0, "too_close_to_tell": 1}, "mean_difference": 0.145, "mean_absolute_difference_as_percent_of_the_mean_size": 0.0, "mean_absolute_difference_in_changes_between_members_as_percent_of_their_mean_size": null}}}, {"quantity": "shift from the substrate's own line, of a surface atom that the species has changed, in eV", "methods_and_checks": ["Plane-wave PAW DFT in VASP 6.6.1, as the difference of total energies with and without a core hole, corrected on a surface for the hole's periodic images. Each functional takes the same structure, which r²SCAN+rVV10 in our DFT code relaxed, mostly from a learned potential's proposal. Each element's binding energies are tied to one measured line, so the functionals' agreement on their size shows little, and it's their changes between members that test them. The runs have a frozen core, and on our test molecules r²SCAN's 2p shifts of Al, Si, P and S were on average 6 to 7% larger than all-electron PySCF's, by up to 0.6 eV, and some metals' were off by as large a share or more. A small shift whose initial- and final-state parts nearly cancel can be off by a larger one. A member with unlike atoms of an element gives the sort that its note names. Unless the quantity names an element, that atom can be of another element from one member to the next, as the one that binds comes first. Outside metals each face has its own zero, its vacuum level, so a change of binding energy between faces includes that of their potentials, and spectra wouldn't show it as it stands. Members can differ in their site and coverage, and their own records have the known errors."], "members": [{"member": "NO", "note": "2p3/2 of surface Si bonded to 2 Ni, and to O and N of the species; its sort is unchecked against measurements", "r²SCAN": 0.82, "RPBE": 0.72, "PBEsol": 0.7}, {"member": "O2", "note": "2p3/2 of surface Si bonded to 4 Ni, and to O of the species; its sort is unchecked against measurements", "r²SCAN": 0.2, "RPBE": 0.16, "PBEsol": 0.19}], "agreement": {"margin": 0.1, "all methods": {"on_each_member's_sign": {"agree": 2, "disagree": 0}, "on_each_pair's_order": {"agree": 1, "disagree": 0}}, "RPBE against r²SCAN": {"on_each_member's_sign": {"agree": 2, "disagree": 0}, "on_each_pair's_order": {"agree": 1, "disagree": 0}, "mean_difference": -0.07, "mean_absolute_difference_as_percent_of_the_mean_size": 13.7, "mean_absolute_difference_in_changes_between_members_as_percent_of_their_mean_size": 9.7}, "PBEsol against r²SCAN": {"on_each_member's_sign": {"agree": 2, "disagree": 0}, "on_each_pair's_order": {"agree": 1, "disagree": 0}, "mean_difference": -0.065, "mean_absolute_difference_as_percent_of_the_mean_size": 12.7, "mean_absolute_difference_in_changes_between_members_as_percent_of_their_mean_size": 17.7}}}]}